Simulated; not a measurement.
{"formula": "ScTi2In4", "space_group": "I4/mmm", "property": "magnetocrystalline anisotropy and orbital moments", "method": {"name": "r²SCAN with spin–orbit coupling, in the projected form, by second variation, summed by tetrahedra", "program": "dft", "known_error": "On 20 ferromagnetic metals in our tests, given their measured structures and orders, it had the measured easy direction for 16 and the anisotropy constant within a factor of two for 10, but another order can reverse its sign. r²SCAN has no unique form for spins that can tilt. On 60 random magnets with small cells, in the DFT code but with smearing, older PAW data and coarser k-meshes, the spin–orbit part in its multicollinear form, which we trust less, differed from the projected form's by a median of 21%, and had the other sign for 6. In the projected form, second variation came within 10% of self-consistent runs for 56 of the 58 of those that had both."}, "notes": ["In the calculated order, spins are parallel out to 2.91 Å, and opposed in all of the Ti–Ti pairs at 5.05 Å and in 4/5 at 5.83 Å. The real crystal's pattern can be another.", "The anisotropy is for 0 K, and includes the dipolar energy. We haven't tested the orbital moments against measurements.", "The remaining notes are on the crystal's structure and ground state.", "r²SCAN can give a metal moments that are too large, or that the real one lacks, and can choose the wrong order."], "values": {"anisotropy_constant_MJ_per_m3": 0.1, "anisotropy_energy_meV_per_magnetic_atom": 0.046, "easy_axis": "c", "direction_is_clear_of_the_k_point_error": true, "orbital_moments_μB": {"spins along c": {"Ti": -0.029}, "spins along a": {"Ti": -0.028}}}, "structure": {"cell": {"a": 7.137, "c": 5.824}, "sites": [["Sc", "2a", 0, 0, 0], ["Ti", "4d", 0, 0.5, 0.25], ["In", "8h", 0.2951, 0.2951, 0]], "relaxed_in": "r²SCAN", "starting_structure": "a calculated one from the Alexandria database"}, "ground_state": {"method": "r²SCAN", "program": "dft", "energy_above_hull_meV_per_atom": 31, "magnetic_order": "antiferromagnetic"}, "notes_on_the_results": {"notes": ["Spin–orbit coupling is added to the collinear state by second variation. In r²SCAN the spin moments within atomic spheres are Ti ±0.91 μB.", "The easy axis is c. Spins at right angles to it, along a, cost 0.046 meV per magnetic atom more, so K = 0.100 MJ/m³, to within about 0.009 from the k-points and how they are summed.", "In meV per magnetic atom, the energy along a less that along c is made of +0.0339 from spin–orbit coupling in second variation with smearing, +0.0013 from removing the smearing and +0.0109 from the dipolar fields between the atoms (without a sample's shape). Half the change in each element's spin–orbit energy is Sc −0.0013, Ti −0.0005, In +0.0363. That splits what two elements cause together equally between them, and would add up to the first part if second order were exact.", "Orbital moments are means over a site's atoms, projected on orthogonalised (Löwdin) atomic orbitals, in second variation, and positive where parallel to the atom's spin.", "The dipolar part is summed over the spin density of the run without spin–orbit coupling. It leaves out each atom's field on itself, taking an atom to be all the points that lie nearest to it.", "In its projected form, r²SCAN sees the spin density only along the direction that is being tested, so a tilt of the spins away from that direction has no exchange field.", "The finest k-mesh has 1,024 points. The directions' energies are summed on it by tetrahedra, which have no smearing but converge more slowly with the k-mesh. The density, the spin and orbital moments and the elements' shares have a Gaussian smearing of 0.1 eV. The PAW data and the cutoff, of 396 eV, are the defaults of the DFT code."]}, "run_times": {"this_property": ["r²SCAN single point (14 atoms, 128 k-points, spin-polarised): 20 s on 4 vCPUs (Intel Xeon).", "NumPy and SciPy, dipolar sum over the spin density: 7 s on 4 vCPUs (Intel Xeon).", "r²SCAN single point with force-theorem magnetic anisotropy, continued from the converged state (14 atoms, 128 k-points, 1,024-point k-mesh for the non-self-consistent bands, spin-polarised): 2.2 min on 4 vCPUs (Intel Xeon).", "Together these used 11 vCPU-minutes."]}}